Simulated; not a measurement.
{"material": "amorphous Zn₀.₆Dy₀.₄O₀.₈₇N₀.₂₂ on Ge", "family": "amorphous insulators on silicon, germanium and other cubic channels", "design": {"channel": "Ge", "host": "Zn", "guest": "Dy", "share": 0.4, "nitrogen": 0.2}, "what": "one periodic stack of amorphous Zn₀.₆Dy₀.₄O₀.₈₇N₀.₂₂ and Ge(001), with two interfaces", "formula": "Dy28Zn42Ge88N18O73", "method": "A stack is periodic, with two abrupt interfaces on Ge(001), and has no native oxide, interlayer, hydrogen or fixed charge. The insulator has just enough extra anions to take the electrons of the faces' cut bonds. The insulator was melted and quenched between the faces by the learned potential PET-MAD, with every mass set to 25 u, under restraints that keep the channel whole, its back bonds free of anions, the anions apart and the film unpolarised. Then r²SCAN relaxed it for up to about eight steps at one k-point, with the channel's inner planes held, and lined up the two sides by the potentials at their atoms. The insulator's edges are medians over 6 cells of the glass alone, which PET-MAD quenched and r²SCAN relaxed. They are from PBE0 with 1/ε∞ of exact exchange, in one snapshot of PET-MAD's zero-point and 300 K vibrations. The channel's edges are HSE06's at r²SCAN's lattice, with the valence edge raised as spin–orbit coupling raises r²SCAN's. The code is our DFT code, but for the channel's lattice and spin–orbit shift and the glass's ε∞, which are VASP's.", "check_against_measurements": {"summary": "This method failed its check, against internal photoemission from one group on 12 channels and photoemission from seven groups on silicon. Between channels, a change in the insulator's conduction edge over the channel's valence edge was 0.68 eV off (root mean square), where 0.5 was allowed and predicting no change gives 0.70. A change of insulator was 0.69 eV off for electrons, against 0.64, and 0.87 for holes, against 0.92. Without silica, both were about twice as far off as predicting no change. Against internal photoemission, the conduction edges of insulators other than silica lay 0.5 eV too low on silicon, on average, and 0.5 eV too high on germanium. Barriers for holes were 0.7 eV too high on average, and Al₂O₃'s and HfO₂'s on silicon 0.9 to 2.3 eV too high. Nine of the alloy channels weren't compared, SiGe among them. The channel's gap, which the barrier for electrons subtracts, is unchecked, as are the density, the permittivity and the bonds.", "properties": {}}, "known_limit": "Where our DFT code holds a lanthanide's 4f shell in the core, it uses pslibrary's PAW files with an added f projector. That projector was set by agreement with VASP, so a repeat in VASP isn't wholly independent.", "caveats": ["The potential feels no long-range field, and it sets where the ions near the interface end up, and so the interface's dipole. Melting eight pairs again in r²SCAN moved their mean barriers by up to 0.7 eV, and the standard errors leave that out.", "A stack has a gap if r²SCAN gives it over 0.3 eV at its one k-point. The others are averaged in, and the mean is unsound if they are the majority.", "The learned potential treated Dy as Y. DFT has Dy with its 4f shell in the core, so the edges leave out any 4f levels.", "By our own rule, a cell is partly crystallised if its cations' strongest Bragg peak is over half a perfect crystal's. Glassy ones have 0.15 to 0.4 of it, and some lie between.", "The hybrid's gaps of these glasses can miss those of real films by about 2 eV either way. Silica's is 9.9 eV against a measured 8.9 (Afanas'ev and Stesmans, 2000)."], "this_stack": {"electron_barrier_ev": 0.846, "hole_barrier_ev": 1.67, "r2scan_gap_at_one_k_point_ev": 0.789}, "mean_of_all_stacks": {"electron_barrier_ev": 0.892, "hole_barrier_ev": 1.624, "percent_with_a_gap": 80.0}, "partly_crystallised": false, "strongest_bragg_peak_of_the_cations": 0.179, "mean_atom_of_the_channel_faces": {"bonds_to_insulator_anions": 2.0, "bonds_to_insulator_cations": 0.0, "bonds_along_the_face": 0.0, "share_with_under_four_bonds": 0.0}, "largest_force_left_ev_angstrom": 0.162, "quench_ps": 15.0, "structure_from_learned_potential": {"lattice_angstrom": [[11.361, 0.0, 0.0], [0.0, 11.361, 0.0], [0.0, 0.0, 34.499]], "sites_fractional": [["Ge", 0.0222, 0.0156, 0.4128], ["Ge", 0.2389, 0.2264, 0.4178], ["Ge", 0.0007, 0.4976, 0.4195], ["Ge", 0.2747, 0.7845, 0.417], ["Ge", 0.4899, 0.9891, 0.4006], ["Ge", 0.7925, 0.2666, 0.412], ["Ge", 0.5236, 0.5234, 0.4146], ["Ge", 0.7341, 0.736, 0.4146], ["Ge", 0.1327, 0.3766, 0.3765], ["Ge", 0.3672, 0.1327, 0.3684], ["Ge", 0.1338, 0.8791, 0.3717], ["Ge", 0.3731, 0.6283, 0.3753], ["Ge", 0.6328, 0.3749, 0.3749], ["Ge", 0.8835, 0.121, 0.3698], ["Ge", 0.6288, 0.8645, 0.3668], ["Ge", 0.883, 0.6268, 0.375], ["Ge", 0.0072, 0.2547, 0.3309], ["Ge", 0.2507, 0.0018, 0.328], ["Ge", 0.0026, 0.7528, 0.3319], ["Ge", 0.251, 0.5003, 0.3326], ["Ge", 0.5042, 0.2548, 0.3311], ["Ge", 0.7518, 0.9998, 0.3296], ["Ge", 0.4959, 0.7445, 0.329], ["Ge", 0.7542, 0.5029, 0.3318], ["Ge", 0.125, 0.125, 0.2881], ["Ge", 0.375, 0.375, 0.2881], ["Ge", 0.125, 0.625, 0.2881], ["Ge", 0.375, 0.875, 0.2881], ["Ge", 0.625, 0.125, 0.2881], ["Ge", 0.875, 0.375, 0.2881], ["Ge", 0.625, 0.625, 0.2881], ["Ge", 0.875, 0.875, 0.2881], ["Ge", 0.0, 0.0, 0.247], ["Ge", 0.25, 0.25, 0.247], ["Ge", 0.0, 0.5, 0.247], ["Ge", 0.25, 0.75, 0.247], ["Ge", 0.5, 0.0, 0.247], ["Ge", 0.75, 0.25, 0.247], ["Ge", 0.5, 0.5, 0.247], ["Ge", 0.75, 0.75, 0.247], ["Ge", 0.125, 0.375, 0.2058], ["Ge", 0.375, 0.125, 0.2058], ["Ge", 0.125, 0.875, 0.2058], ["Ge", 0.375, 0.625, 0.2058], ["Ge", 0.625, 0.375, 0.2058], ["Ge", 0.875, 0.125, 0.2058], ["Ge", 0.625, 0.875, 0.2058], ["Ge", 0.875, 0.625, 0.2058], ["Ge", 0.0, 0.25, 0.1647], ["Ge", 0.25, 0.0, 0.1647], ["Ge", 0.0, 0.75, 0.1647], ["Ge", 0.25, 0.5, 0.1647], ["Ge", 0.5, 0.25, 0.1647], ["Ge", 0.75, 0.0, 0.1647], ["Ge", 0.5, 0.75, 0.1647], ["Ge", 0.75, 0.5, 0.1647], ["Ge", 0.125, 0.125, 0.1235], ["Ge", 0.375, 0.375, 0.1235], ["Ge", 0.125, 0.625, 0.1235], ["Ge", 0.375, 0.875, 0.1235], ["Ge", 0.625, 0.125, 0.1235], ["Ge", 0.875, 0.375, 0.1235], ["Ge", 0.625, 0.625, 0.1235], ["Ge", 0.875, 0.875, 0.1235], ["Ge", 0.9995, 0.0058, 0.0792], ["Ge", 0.2532, 0.2454, 0.082], ["Ge", 0.9969, 0.5059, 0.0815], ["Ge", 0.2434, 0.7573, 0.0788], ["Ge", 0.5025, 0.0031, 0.0819], ["Ge", 0.7411, 0.2579, 0.082], ["Ge", 0.499, 0.5074, 0.0814], ["Ge", 0.7522, 0.7462, 0.083], ["Ge", 0.1153, 0.365, 0.0444], ["Ge", 0.3925, 0.1386, 0.0389], ["Ge", 0.1269, 0.8903, 0.0328], ["Ge", 0.3736, 0.631, 0.0389], ["Ge", 0.6335, 0.3966, 0.0388], ["Ge", 0.8598, 0.1306, 0.0414], ["Ge", 0.6311, 0.8742, 0.0442], ["Ge", 0.8813, 0.6403, 0.0383], ["Ge", 0.9665, 0.2712, 0.0008], ["Ge", 0.2906, 0.0009, 0.9951], ["Ge", 0.9614, 0.8017, 0.9931], ["Ge", 0.2508, 0.4811, 0.0066], ["Ge", 0.4905, 0.2974, 0.9968], ["Ge", 0.7539, 0.989, 0.9996], ["Ge", 0.5011, 0.7675, 0.0002], ["Ge", 0.7873, 0.4949, 0.9941], ["Dy", 0.789, 0.7566, 0.9161], ["Dy", 0.5891, 0.5138, 0.9148], ["Zn", 0.877, 0.2851, 0.592], ["Zn", 0.5843, 0.1747, 0.6127], ["Dy", 0.1725, 0.2216, 0.9275], ["O", 0.9361, 0.9861, 0.5599], ["O", 0.1149, 0.0899, 0.8888], ["O", 0.4986, 0.2898, 0.6436], ["N", 0.406, 0.6899, 0.816], ["Dy", 0.4771, 0.7006, 0.6462], ["O", 0.1687, 0.0897, 0.7595], ["O", 0.0599, 0.5817, 0.8044], ["O", 0.9548, 0.1479, 0.6221], ["Zn", 0.5994, 0.7835, 0.5707], ["Dy", 0.0188, 0.5448, 0.9279], ["O", 0.1504, 0.6059, 0.8809], ["O", 0.9718, 0.2753, 0.5463], ["O", 0.6422, 0.5798, 0.6511], ["Dy", 0.0219, 0.7352, 0.8474], ["Dy", 0.5204, 0.9406, 0.9306], ["O", 0.5374, 0.0908, 0.7274], ["O", 0.1903, 0.4763, 0.603], ["Dy", 0.8387, 0.9791, 0.618], ["O", 0.6691, 0.3072, 0.7077], ["N", 0.7788, 0.4104, 0.8147], ["Zn", 0.2461, 0.7307, 0.7209], ["O", 0.6606, 0.6438, 0.8728], ["Zn", 0.6317, 0.332, 0.5468], ["O", 0.3998, 0.8869, 0.9843], ["Dy", 0.0858, 0.1236, 0.5719], ["N", 0.8374, 0.6879, 0.6958], ["Zn", 0.6694, 0.0622, 0.8754], ["Dy", 0.2951, 0.019, 0.8692], ["O", 0.2021, 0.7717, 0.4628], ["Zn", 0.3129, 0.4547, 0.9265], ["O", 0.5055, 0.2827, 0.7879], ["O", 0.6873, 0.9883, 0.5112], ["O", 0.8846, 0.3875, 0.4264], ["Zn", 0.0131, 0.1907, 0.7692], ["O", 0.2877, 0.0717, 0.9492], ["Zn", 0.1201, 0.4666, 0.7537], ["Zn", 0.7622, 0.8412, 0.7104], ["Zn", 0.9129, 0.5156, 0.6847], ["Zn", 0.9263, 0.4016, 0.7902], ["O", 0.3481, 0.3025, 0.7192], ["O", 0.9819, 0.7182, 0.9505], ["Zn", 0.0408, 0.4537, 0.6223], ["O", 0.1735, 0.9267, 0.5978], ["Zn", 0.0049, 0.7455, 0.6682], ["O", 0.7376, 0.4508, 0.5188], ["O", 0.5838, 0.7293, 0.5208], ["Zn", 0.5451, 0.0853, 0.5331], ["O", 0.9907, 0.9583, 0.4596], ["Zn", 0.3015, 0.8244, 0.7978], ["Zn", 0.6851, 0.2044, 0.9403], ["Dy", 0.0166, 0.9964, 0.7159], ["N", 0.0179, 0.5206, 0.4705], ["Zn", 0.45, 0.303, 0.4768], ["O", 0.5966, 0.8808, 0.8059], ["Dy", 0.3503, 0.935, 0.5704], ["N", 0.4059, 0.9738, 0.6538], ["Zn", 0.4723, 0.9372, 0.7048], ["Dy", 0.3611, 0.3815, 0.6038], ["Zn", 0.4732, 0.2524, 0.9049], ["O", 0.6191, 0.6383, 0.4352], ["O", 0.3876, 0.8672, 0.8918], ["O", 0.3099, 0.4162, 0.8161], ["Dy", 0.5639, 0.871, 0.4788], ["O", 0.2854, 0.7374, 0.6645], ["N", 0.2511, 0.5641, 0.7383], ["O", 0.8998, 0.6162, 0.8809], ["O", 0.0472, 0.3671, 0.8974], ["N", 0.1869, 0.8682, 0.8352], ["O", 0.6991, 0.1187, 0.8224], ["O", 0.5768, 0.7574, 0.9558], ["Zn", 0.1076, 0.9799, 0.8047], ["Dy", 0.533, 0.0771, 0.7927], ["O", 0.4789, 0.469, 0.4608], ["Zn", 0.944, 0.2485, 0.6682], ["Zn", 0.5627, 0.9525, 0.6315], ["O", 0.1233, 0.1239, 0.4287], ["O", 0.7423, 0.9599, 0.7491], ["Dy", 0.3221, 0.7015, 0.8747], ["N", 0.5649, 0.2337, 0.5084], ["Dy", 0.9396, 0.0296, 0.9121], ["O", 0.9398, 0.8003, 0.6204], ["O", 0.961, 0.0308, 0.7847], ["O", 0.0737, 0.8032, 0.7195], ["N", 0.5602, 0.3136, 0.95], ["Zn", 0.3094, 0.111, 0.6433], ["N", 0.8987, 0.3933, 0.9719], ["Zn", 0.0713, 0.665, 0.487], ["O", 0.3859, 0.5173, 0.6528], ["N", 0.6793, 0.8389, 0.6139], ["Zn", 0.7387, 0.2791, 0.8502], ["O", 0.1844, 0.5092, 0.9606], ["O", 0.6483, 0.0583, 0.9686], ["O", 0.8869, 0.7672, 0.7996], ["O", 0.8035, 0.2158, 0.461], ["O", 0.5975, 0.57, 0.7503], ["Dy", 0.8938, 0.3718, 0.4961], ["O", 0.9194, 0.8803, 0.8756], ["N", 0.8594, 0.908, 0.9683], ["N", 0.3093, 0.2311, 0.4635], ["O", 0.4256, 0.9692, 0.5111], ["Dy", 0.2868, 0.2485, 0.7772], ["N", 0.0857, 0.3288, 0.7889], ["O", 0.3098, 0.3152, 0.8946], ["O", 0.4318, 0.7721, 0.5899], ["O", 0.5026, 0.0543, 0.5848], ["O", 0.1961, 0.0246, 0.5258], ["Zn", 0.5916, 0.7959, 0.855], ["O", 0.4026, 0.878, 0.4293], ["Zn", 0.132, 0.9073, 0.4922], ["O", 0.0266, 0.79, 0.521], ["O", 0.862, 0.9598, 0.6815], ["O", 0.6849, 0.0828, 0.6471], ["Dy", 0.7349, 0.1063, 0.7076], ["Zn", 0.4891, 0.2341, 0.6986], ["O", 0.5779, 0.7895, 0.7016], ["Dy", 0.6759, 0.393, 0.6485], ["Dy", 0.5256, 0.7501, 0.7664], ["Dy", 0.1361, 0.4406, 0.8441], ["Dy", 0.9657, 0.6747, 0.7532], ["Zn", 0.2678, 0.9898, 0.7284], ["Dy", 0.5744, 0.5436, 0.5121], ["Zn", 0.7746, 0.7245, 0.6403], ["Zn", 0.4563, 0.3674, 0.8358], ["Zn", 0.6795, 0.6216, 0.7056], ["O", 0.0087, 0.1803, 0.9597], ["N", 0.674, 0.9001, 0.8908], ["Zn", 0.3297, 0.5695, 0.7875], ["O", 0.3521, 0.3759, 0.9838], ["N", 0.8941, 0.3945, 0.6432], ["O", 0.7579, 0.8146, 0.4578], ["O", 0.4135, 0.5744, 0.9109], ["Zn", 0.0384, 0.8421, 0.5758], ["Zn", 0.9023, 0.3014, 0.9198], ["Zn", 0.223, 0.5942, 0.6428], ["O", 0.3539, 0.1022, 0.8147], ["N", 0.3587, 0.8583, 0.7455], ["Zn", 0.7816, 0.5486, 0.8466], ["O", 0.1766, 0.0238, 0.6813], ["Zn", 0.3354, 0.4633, 0.7033], ["Zn", 0.3137, 0.0888, 0.4909], ["O", 0.5787, 0.036, 0.4393], ["O", 0.0629, 0.5852, 0.664], ["O", 0.2521, 0.205, 0.6031], ["O", 0.4939, 0.4461, 0.561], ["Zn", 0.2422, 0.8936, 0.649], ["Dy", 0.801, 0.9378, 0.8093], ["Zn", 0.6637, 0.1376, 0.4755], ["N", 0.7977, 0.1842, 0.898], ["Dy", 0.8638, 0.9124, 0.5044], ["O", 0.58, 0.3669, 0.8708], ["O", 0.7444, 0.5684, 0.9509], ["O", 0.4921, 0.0941, 0.888], ["Dy", 0.6446, 0.3924, 0.7651], ["O", 0.9265, 0.1767, 0.7172], ["O", 0.7058, 0.2889, 0.5947], ["O", 0.9459, 0.485, 0.7389]]}, "structure_after_r2scan": {"lattice_angstrom": [[11.361, 0.0, 0.0], [0.0, 11.361, 0.0], [0.0, 0.0, 34.499]], "sites_fractional": [["Ge", 0.0154, 0.0115, 0.4118], ["Ge", 0.231, 0.2194, 0.4165], ["Ge", 0.9905, 0.4863, 0.4193], ["Ge", 0.2678, 0.7759, 0.4152], ["Ge", 0.4828, 0.9809, 0.4006], ["Ge", 0.7831, 0.2591, 0.411], ["Ge", 0.5183, 0.5151, 0.4135], ["Ge", 0.7259, 0.7299, 0.4128], ["Ge", 0.1277, 0.3733, 0.3767], ["Ge", 0.3626, 0.1269, 0.3684], ["Ge", 0.1303, 0.8768, 0.3711], ["Ge", 0.3684, 0.6207, 0.3748], ["Ge", 0.6286, 0.3708, 0.3738], ["Ge", 0.8768, 0.1157, 0.3694], ["Ge", 0.6232, 0.8622, 0.3661], ["Ge", 0.8796, 0.622, 0.3753], ["Ge", 0.0037, 0.2509, 0.331], ["Ge", 0.2481, 0.9984, 0.3272], ["Ge", 0.9992, 0.7495, 0.3313], ["Ge", 0.2461, 0.496, 0.3315], ["Ge", 0.4998, 0.2504, 0.3304], ["Ge", 0.7475, 0.9961, 0.3286], ["Ge", 0.492, 0.7404, 0.3286], ["Ge", 0.7523, 0.5001, 0.3312], ["Ge", 0.125, 0.125, 0.2881], ["Ge", 0.375, 0.375, 0.2881], ["Ge", 0.125, 0.625, 0.2881], ["Ge", 0.375, 0.875, 0.2881], ["Ge", 0.625, 0.125, 0.2881], ["Ge", 0.875, 0.375, 0.2881], ["Ge", 0.625, 0.625, 0.2881], ["Ge", 0.875, 0.875, 0.2881], ["Ge", 0.0, 0.0, 0.247], ["Ge", 0.25, 0.25, 0.247], ["Ge", 0.0, 0.5, 0.247], ["Ge", 0.25, 0.75, 0.247], ["Ge", 0.5, 0.0, 0.247], ["Ge", 0.75, 0.25, 0.247], ["Ge", 0.5, 0.5, 0.247], ["Ge", 0.75, 0.75, 0.247], ["Ge", 0.125, 0.375, 0.2058], ["Ge", 0.375, 0.125, 0.2058], ["Ge", 0.125, 0.875, 0.2058], ["Ge", 0.375, 0.625, 0.2058], ["Ge", 0.625, 0.375, 0.2058], ["Ge", 0.875, 0.125, 0.2058], ["Ge", 0.625, 0.875, 0.2058], ["Ge", 0.875, 0.625, 0.2058], ["Ge", 0.0, 0.25, 0.1647], ["Ge", 0.25, 0.0, 0.1647], ["Ge", 0.0, 0.75, 0.1647], ["Ge", 0.25, 0.5, 0.1647], ["Ge", 0.5, 0.25, 0.1647], ["Ge", 0.75, 0.0, 0.1647], ["Ge", 0.5, 0.75, 0.1647], ["Ge", 0.75, 0.5, 0.1647], ["Ge", 0.125, 0.125, 0.1235], ["Ge", 0.375, 0.375, 0.1235], ["Ge", 0.125, 0.625, 0.1235], ["Ge", 0.375, 0.875, 0.1235], ["Ge", 0.625, 0.125, 0.1235], ["Ge", 0.875, 0.375, 0.1235], ["Ge", 0.625, 0.625, 0.1235], ["Ge", 0.875, 0.875, 0.1235], ["Ge", 0.0012, 0.0032, 0.0795], ["Ge", 0.2524, 0.2449, 0.0817], ["Ge", 0.9967, 0.5048, 0.0814], ["Ge", 0.2444, 0.7559, 0.079], ["Ge", 0.5003, 0.0043, 0.082], ["Ge", 0.7426, 0.2552, 0.0825], ["Ge", 0.5, 0.5057, 0.0817], ["Ge", 0.7516, 0.7455, 0.0833], ["Ge", 0.1134, 0.3629, 0.0435], ["Ge", 0.3877, 0.1346, 0.0374], ["Ge", 0.124, 0.8832, 0.0323], ["Ge", 0.3743, 0.6285, 0.0389], ["Ge", 0.6314, 0.3904, 0.0395], ["Ge", 0.8606, 0.1265, 0.0419], ["Ge", 0.6298, 0.8748, 0.045], ["Ge", 0.8756, 0.6346, 0.0378], ["Ge", 0.9634, 0.2667, 0.0005], ["Ge", 0.287, 0.9917, 0.9945], ["Ge", 0.957, 0.793, 0.9927], ["Ge", 0.2496, 0.4801, 0.0068], ["Ge", 0.4882, 0.2936, 0.9974], ["Ge", 0.7538, 0.9854, 1.0], ["Ge", 0.5025, 0.7667, 0.0011], ["Ge", 0.7795, 0.488, 0.9939], ["Dy", 0.7766, 0.7418, 0.9168], ["Dy", 0.5826, 0.4986, 0.9105], ["Zn", 0.8615, 0.2588, 0.5933], ["Zn", 0.5755, 0.1494, 0.6112], ["Dy", 0.1586, 0.2032, 0.9245], ["O", 0.9215, 0.9653, 0.56], ["O", 0.1008, 0.0695, 0.8872], ["O", 0.4723, 0.2548, 0.6424], ["N", 0.3811, 0.6598, 0.8141], ["Dy", 0.4495, 0.6761, 0.6459], ["O", 0.1482, 0.0648, 0.7637], ["O", 0.0403, 0.5664, 0.8037], ["O", 0.9399, 0.1223, 0.6224], ["Zn", 0.5819, 0.7623, 0.5708], ["Dy", 0.0146, 0.5333, 0.9282], ["O", 0.1386, 0.5893, 0.8801], ["O", 0.9543, 0.2524, 0.5465], ["O", 0.6144, 0.5502, 0.6503], ["Dy", 0.01, 0.7143, 0.8481], ["Dy", 0.5228, 0.9355, 0.9309], ["O", 0.5241, 0.0592, 0.7303], ["O", 0.1675, 0.4474, 0.6032], ["Dy", 0.8231, 0.9533, 0.6188], ["O", 0.6438, 0.2791, 0.7086], ["N", 0.7611, 0.4063, 0.8143], ["Zn", 0.2185, 0.7018, 0.7195], ["O", 0.6491, 0.6414, 0.8731], ["Zn", 0.6178, 0.3138, 0.5469], ["O", 0.3985, 0.8805, 0.9834], ["Dy", 0.0721, 0.1003, 0.5731], ["N", 0.8093, 0.6565, 0.6945], ["Zn", 0.6608, 0.0603, 0.8747], ["Dy", 0.2895, 0.9963, 0.8711], ["O", 0.1911, 0.7585, 0.4601], ["Zn", 0.3085, 0.4411, 0.9279], ["O", 0.4858, 0.2621, 0.7882], ["O", 0.676, 0.9714, 0.511], ["O", 0.8715, 0.3807, 0.4257], ["Zn", 0.9943, 0.1623, 0.7705], ["O", 0.2751, 0.0517, 0.947], ["Zn", 0.0965, 0.4407, 0.7508], ["Zn", 0.735, 0.8116, 0.709], ["Zn", 0.8884, 0.4914, 0.6842], ["Zn", 0.9061, 0.3728, 0.7907], ["O", 0.3302, 0.2726, 0.7193], ["O", 0.9734, 0.7087, 0.95], ["Zn", 0.0194, 0.4229, 0.6241], ["O", 0.1567, 0.9114, 0.5967], ["Zn", 0.9808, 0.7198, 0.6699], ["O", 0.7252, 0.4321, 0.5191], ["O", 0.572, 0.7117, 0.5201], ["Zn", 0.53, 0.0625, 0.5333], ["O", 0.9818, 0.9519, 0.4582], ["Zn", 0.2782, 0.7992, 0.7977], ["Zn", 0.6801, 0.1993, 0.9398], ["Dy", 0.979, 0.9548, 0.7236], ["N", 0.0085, 0.5041, 0.4707], ["Zn", 0.4427, 0.2891, 0.4761], ["O", 0.5743, 0.8658, 0.8072], ["Dy", 0.331, 0.9114, 0.5683], ["N", 0.3878, 0.9547, 0.6556], ["Zn", 0.4441, 0.9136, 0.7073], ["Dy", 0.3422, 0.3619, 0.6019], ["Zn", 0.4626, 0.24, 0.9061], ["O", 0.608, 0.6352, 0.4326], ["O", 0.4065, 0.8451, 0.8871], ["O", 0.2876, 0.3917, 0.8159], ["Dy", 0.5556, 0.8537, 0.4777], ["O", 0.2591, 0.7179, 0.6628], ["N", 0.2289, 0.5336, 0.7352], ["O", 0.89, 0.6021, 0.8835], ["O", 0.0397, 0.3534, 0.8979], ["N", 0.1796, 0.8469, 0.8396], ["O", 0.6868, 0.1041, 0.8206], ["O", 0.5817, 0.7584, 0.9573], ["Zn", 0.0939, 0.9641, 0.8116], ["Dy", 0.5156, 0.0615, 0.7954], ["O", 0.4774, 0.4552, 0.4593], ["Zn", 0.9268, 0.215, 0.6703], ["Zn", 0.5447, 0.9274, 0.6334], ["O", 0.1035, 0.1314, 0.4262], ["O", 0.7486, 0.9234, 0.7504], ["Dy", 0.3119, 0.6834, 0.8732], ["N", 0.55, 0.2128, 0.5094], ["Dy", 0.9213, 0.0144, 0.9096], ["O", 0.9239, 0.7768, 0.6206], ["O", 0.9434, 0.0018, 0.7915], ["O", 0.0392, 0.7624, 0.7244], ["N", 0.5535, 0.3045, 0.9499], ["Zn", 0.3413, 0.1014, 0.6342], ["N", 0.8922, 0.3871, 0.972], ["Zn", 0.0588, 0.6494, 0.487], ["O", 0.3629, 0.4937, 0.6513], ["N", 0.6602, 0.8157, 0.6147], ["Zn", 0.7268, 0.2745, 0.8498], ["O", 0.1834, 0.5101, 0.9612], ["O", 0.6478, 0.0528, 0.9688], ["O", 0.84, 0.7179, 0.8072], ["O", 0.7906, 0.2067, 0.4599], ["O", 0.573, 0.5469, 0.7506], ["Dy", 0.8827, 0.3544, 0.4967], ["O", 0.9105, 0.866, 0.8726], ["N", 0.8572, 0.902, 0.9688], ["N", 0.3033, 0.215, 0.462], ["O", 0.4128, 0.9477, 0.51], ["Dy", 0.2652, 0.2247, 0.7775], ["N", 0.0653, 0.3063, 0.7885], ["O", 0.3016, 0.3013, 0.8967], ["O", 0.4126, 0.7501, 0.589], ["O", 0.4818, 0.0304, 0.5854], ["O", 0.1839, 0.0074, 0.5245], ["Zn", 0.5686, 0.7962, 0.8598], ["O", 0.3959, 0.867, 0.4279], ["Zn", 0.1219, 0.8913, 0.4902], ["O", 0.0169, 0.7764, 0.5196], ["O", 0.8386, 0.9301, 0.6813], ["O", 0.6688, 0.0596, 0.6479], ["Dy", 0.7162, 0.0749, 0.7093], ["Zn", 0.4732, 0.2047, 0.7005], ["O", 0.5532, 0.7643, 0.7019], ["Dy", 0.6574, 0.3645, 0.6497], ["Dy", 0.505, 0.7281, 0.7685], ["Dy", 0.1161, 0.4252, 0.8422], ["Dy", 0.9235, 0.6417, 0.7561], ["Zn", 0.2346, 0.9591, 0.7303], ["Dy", 0.5615, 0.5254, 0.5129], ["Zn", 0.7514, 0.6976, 0.6401], ["Zn", 0.4344, 0.3464, 0.8358], ["Zn", 0.6477, 0.5962, 0.7043], ["O", 0.9994, 0.174, 0.9593], ["N", 0.6772, 0.8983, 0.8907], ["Zn", 0.3068, 0.5431, 0.784], ["O", 0.3522, 0.3754, 0.9851], ["N", 0.873, 0.3619, 0.6457], ["O", 0.7509, 0.8029, 0.457], ["O", 0.4078, 0.5611, 0.9105], ["Zn", 0.0214, 0.8221, 0.5763], ["Zn", 0.8925, 0.293, 0.9202], ["Zn", 0.1976, 0.5715, 0.6421], ["O", 0.3358, 0.0846, 0.8177], ["N", 0.3327, 0.828, 0.7452], ["Zn", 0.7744, 0.565, 0.8396], ["O", 0.1307, 0.9733, 0.6871], ["Zn", 0.3163, 0.4318, 0.7015], ["Zn", 0.3032, 0.0737, 0.4906], ["O", 0.5725, 0.0212, 0.4396], ["O", 0.0379, 0.5598, 0.6623], ["O", 0.2454, 0.1824, 0.5992], ["O", 0.4782, 0.4282, 0.5601], ["Zn", 0.2205, 0.8848, 0.6498], ["Dy", 0.7802, 0.9095, 0.8142], ["Zn", 0.6535, 0.1246, 0.476], ["N", 0.7891, 0.1784, 0.8965], ["Dy", 0.8551, 0.901, 0.5031], ["O", 0.5628, 0.3493, 0.8692], ["O", 0.7278, 0.5556, 0.951], ["O", 0.4835, 0.0819, 0.8885], ["Dy", 0.6251, 0.3721, 0.7657], ["O", 0.903, 0.1442, 0.7198], ["O", 0.6892, 0.2675, 0.5947], ["O", 0.9238, 0.4566, 0.7385]]}, "definitions": "The barrier for holes is the channel's valence edge less the insulator's, and that for electrons is the insulator's conduction edge less the channel's. By our own rule, the glass's valence edge passes over one filled level for every 20 anions, which in oxides usually puts it 0.2 to 0.7 eV under the highest, and with nitrogen can put it further. Its conduction edge passes over up to as many empty levels that are spread over fewer than ten atoms.", "run_times": ["r²SCAN and HSE06 on the channel's crystal in our DFT code (8 atoms): 44 s on 16 vCPUs (Intel Xeon).", "melt, quench and vibrations of the glass with PET-MAD, 6 runs (115 atoms): 954 to 3,146 s each on 4 vCPUs (AMD EPYC, Intel Xeon).", "r²SCAN relaxation of the glass in our DFT code, 6 runs (115 atoms): 404 to 1,862 s each on 16 vCPUs (Intel Xeon).", "levels of the glass in our DFT code, once with HSE06 and twice with dielectric-dependent PBE0, 6 runs (115 atoms): 347 to 795 s each on 16 vCPUs (AMD EPYC, Intel Xeon).", "melt and quench of the insulator on the channel with PET-MAD, 10 runs (249 atoms): 669 to 1,585 s each on 16 vCPUs (AMD EPYC, Intel Xeon).", "r²SCAN relaxation of the stack in our DFT code, 10 runs (249 atoms): 342 to 769 s each on 16 vCPUs (AMD EPYC, Intel Xeon)."]}